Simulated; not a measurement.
{"property": "adsorption energy", "adsorbate": "Si2Cl6", "adsorbate_name": "hexachlorodisilane", "adsorbate_formula": "Cl6Si2", "surface": "bare NiAl(110)", "series": ["Adsorption of Si2Cl6 on bare silicides and aluminides, changing the compound"], "definition": "The energy of the slab with one adsorbate, less those of the relaxed clean slab and the free adsorbate, so that a negative one means binding. It has no zero-point, thermal or spin–orbit term.", "method": "Plane-wave PAW DFT, with a dipole correction and Gaussian smearing of 0.2 eV, extrapolated to none. r²SCAN+rVV10 relaxed the slabs at a cutoff of 570 eV with a shifted 2×2 mesh, and their energies are single points with a Γ-centred 3×3 mesh. rev-vdW-DF2 and vdW-DF2 each relaxed the lowest structure and its references again, with no search of its own (so a looser form may be lower in it) and with the slab scaled to its own lattice, at 510 eV (570 for vdW-DF2). The free adsorbate is in a box, at Γ with 0.01 eV of smearing. The DFT code's cutoffs are the middle of a smooth edge, and its single points have its search for lower electronic states. The slab's runs have no spin.", "slab": "The slab was cut from the bulk crystal, with 4 atomic layers. The lowest 2 are held at the bulk's places. Its cell has 32 Ni and 32 Al, and one adsorbate on one side, which is 1.08 per nm².", "search": "The learned potential PET-MAD with D3 and another learned potential proposed poses from 240 starts and 48 further moves. DFT took a few steps in 12 trials, and went on to relax 7. The search was for the whole molecule, and didn't look for its reactions, whose products may lie much lower. Starts were put in contact, so a barrier may lie between the gas and a structure here.", "known_errors": "Against 16 measured energies of NH₃ and small organic molecules on Cu, Ag, Au and Pt, r²SCAN+rVV10 failed our check. It missed them by 0.22 eV on average (31% of their mean), always binding too strongly, and changes between like cases by 0.22 eV (42%). The other methods' errors in the energies were 11% in rev-vdW-DF2, 34% in vdW-DF2 and 55% in RPBE (4 cases). None of those adsorbates had Cl or Si. Against the RPA on its own structures, on Cu, Ru, Mo and TiN, r²SCAN+rVV10 bound molecules more strongly by 0.42 eV on average (44%, in 38 cases), and atoms and radicals by 0.45 eV (12%, in 17). rev-vdW-DF2 did so by 21% and 13%. In 70 random cases, two searches that were at least as thorough as this one differed by over 0.05 eV in five (by up to 1.2 eV, or about 50%), and in a sixth only one of them found a minimum with the molecule whole. So a lower structure is missed in a few per cent or more. In 25 cases, 1.3 to 2 times the area moved the energy by 0.02 eV on average (1%), and 0.19 at most. On ten metallic faces two more held layers moved CO's and O's energies by 0.06 eV on average (2%), and by 0.13 at most.", "adsorption_energy_eV": {"r²SCAN+rVV10": -0.49, "rev-vdW-DF2": -0.46, "vdW-DF2": -0.44}, "agreement": "The 3 functionals agree on the sign. They span 0.05 eV, or 10% of r²SCAN+rVV10's value.", "lower_product_from_another_start": {"about": "So in r²SCAN+rVV10 the whole adsorbate is at best metastable. The barrier to this wasn't calculated and may be high, and other products may lie lower.", "binding": "It is split into Cl5Si2 (bonded to the surface's Ni) and Cl (bonded to the surface's Al and Ni). Within the adsorbate 1 Si–Cl bond opened.", "energy_from_the_same_zero_eV": {"r²SCAN+rVV10": -1.82, "rev-vdW-DF2": -1.69, "vdW-DF2": -0.98}}, "in_r²SCAN+rVV10": {"geometry": {"about": "A bond here is a distance within 0.4 Å of the sum of two covalent radii, or 0.3 Å with H.", "binding": "No atom of it is within bonding distance of the surface, and it has no ordinary hydrogen bond.", "pair_that_comes_nearest_to_a_bond_ang": {"adsorbate Cl to surface Al": 3.59}, "height_of_its_lowest_Cl_over_the_outermost_Al_and_Ni_ang": 3.64, "its_most_changed_bonds_free_and_adsorbed_ang": {"Si–Si": [[2.327, 2.357]], "Si–Cl": [[2.034, 2.039], [2.034, 2.039], [2.033, 2.035], [2.033, 2.034]]}, "largest_move_in_the_slab_but_for_H_ang": {"Ni": 0.01}, "shortest_distance_to_its_periodic_images_ang": 6.17}, "parts_of_the_energy_eV": {"straining_the_slab": 0.0, "straining_the_adsorbate": 0.07, "between_its_periodic_images_without_the_slab": -0.02, "joining_the_two_in_those_shapes": -0.54}, "rVV10's_term_within_the_whole_eV": -0.43, "bader_charges_e": {"net_on_the_adsorbate's_atoms": -0.07}, "dipole_of_the_free_adsorbate_debye": 0.0, "work_function_clean_and_covered_eV": [4.87, 4.64], "structure": {"about": "In Å, from the slab's nearest atom, with z along the outward normal.", "cell_ang": [[11.43, 0.0, 0.0], [-5.715, 8.082, 0.0], [0.0, 0.0, 27.0]], "adsorbate": ["Si 0.45 -2.90 4.51", "Cl -0.27 0.50 3.55", "Si -1.08 -1.10 4.52", "Cl -2.81 -1.64 3.60", "Cl -1.48 -0.56 6.44", "Cl -0.37 -4.50 3.55", "Cl 2.16 -2.35 3.56", "Cl 0.88 -3.43 6.42"], "nearest_atoms_of_the_slab": ["Al 0.00 0.00 0.00", "Al 0.00 -4.04 0.00", "Ni 1.42 -2.02 -0.19", "Al -2.86 0.00 0.00", "Al 2.86 -4.04 0.00", "Ni -1.42 -2.02 -0.20", "Ni -4.29 -2.02 -0.19", "Ni -1.43 -6.06 -0.19", "Ni -1.43 2.02 -0.19", "Al 2.86 0.00 0.00"]}}, "as_the_other_functionals_relaxed_it": {"rev-vdW-DF2": {"lattice_longer_by_percent": 0.8, "distance_from_its_Cl_to_Al_ang": 3.56}, "vdW-DF2": {"lattice_longer_by_percent": 2.8, "distance_from_its_Cl_to_Al_ang": 3.82}}, "orbital_levels_from_the_vacuum_eV": {"about": "An empty level within 1.2 eV of the vacuum is left out.", "r²SCAN+rVV10": {"free_adsorbate": {"highest_filled": -7.79, "lowest_empty": -1.72}}}, "runs_below": "They are those on the slab with its adsorbate, and any that ran out of memory. The references' had like inputs, and are left out with their warnings. The first steps were stopped after six on purpose, which the DFT code can call a failure.", "run_times": ["relaxations with a learned potential, and not DFT (72 atoms): 33 s on one shared H100.", "search for poses with the learned potential PET-MAD-S 1.6.0 and D3 (72 atoms): 563 s on 16 vCPUs (AMD EPYC).", "r²SCAN+rVV10 first steps from several poses in the DFT code, 4 runs (72 atoms): 221 to 808 s each on 8 vCPUs (AMD EPYC, Intel Xeon).", "r²SCAN+rVV10 relaxation, 7 runs (72 atoms): 43 to 1,868 s each on 8 vCPUs (AMD EPYC, Intel Xeon).", "r²SCAN+rVV10 single point, 5 runs (72 atoms): 203 to 1,145 s each on 8 vCPUs (AMD EPYC, Intel Xeon).", "rev-vdW-DF2 relaxation, 2 runs (72 atoms): 92 to 316 s each on 8 vCPUs (AMD EPYC).", "rev-vdW-DF2 single point, 2 runs (72 atoms): 66 to 260 s each on 8 vCPUs (AMD EPYC, Intel Xeon).", "vdW-DF2 relaxation, 2 runs (72 atoms): 212 to 340 s each on 8 vCPUs (AMD EPYC, Intel Xeon).", "vdW-DF2 single point, 2 runs (72 atoms): 64 to 144 s each on 8 vCPUs (AMD EPYC, Intel Xeon)."]}